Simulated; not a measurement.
{"formula": "Rb2Am3O6", "space_group": "C2/m", "property": "electric field gradients and quadrupole couplings", "method": {"name": "r²SCAN", "program": "dft", "known_error": "In our tests on 74 crystals, none a known magnet or with a U, 83 quadrupole couplings lay typically 10% from the measured ones, but small ones can be far off, and in four salts with nearly degenerate d orbitals Fe's Mössbauer splittings were mostly 1.6 to 3 times too large."}, "notes": ["The gradients are for atoms at rest. Vzz is the tensor's principal value of largest size. A coupling is the size of eQVzz/h, for the isotope's tabulated quadrupole moment Q (Stone, IAEA, INDC(NDS)-0833, 2021). A site's number counts its element's sites in the structure's order.", "Spin–orbit coupling is left out, which can move the gradients at and beside Am. In our tests it moved some heavy elements' by next to nothing, and Bi's in Bi₂Se₃ by over half.", "The gradients are those of the magnetic state, whose order, uneven filling of the orbitals or slight distortion can give a site a gradient or an asymmetry that the structure's symmetry forbids. Where it makes a site's atoms differ, the largest is given. An NQR line leaves out the hyperfine field of that order, which would split it.", "The remaining notes are on the crystal's structure and ground state.", "Nearly all the compounds of Am from which the hull is built are copies of like elements' compounds, so a missing competing phase is likelier than usual.", "A partly filled 5f shell has several states in r²SCAN, and a calculation can end in one that is up to 0.1 eV per atom above the lowest, with another gap and another ranking of the magnetic orders. In our tests against measurement, r²SCAN bound trivalent americium too weakly, by about 0.8 eV for each Am atom, and tetravalent by 0.4. So it can make americium divalent where it really isn't.", "r²SCAN can give a metal moments that are too large, or that the real one lacks, and can choose the wrong order."], "caution": "Some of these results are doubtful; see the notes after them.", "structure": {"cell": {"a": 6.184, "b": 10.718, "c": 6.869, "beta": 107.34}, "sites": [["Rb", "4g", 0, 0.1671, 0], ["Am", "2c", 0, 0, 0.5], ["Am", "4h", 0, 0.3346, 0.5], ["O", "4i", 0.2709, 0, 0.3363], ["O", "8j", 0.2173, 0.1702, 0.664]], "relaxed_in": "r²SCAN", "starting_structure": "a guess, made by putting other elements into another crystal's structure, with its cell estimated from like compounds, by learned potentials and a fit to DFT's volumes"}, "values": {"sites": {"Rb": {"Vzz_1e21_V_per_m2": -7.96, "asymmetry": 0.02, "Vzz_axis": "at 42° to its shortest bond (to O)", "isotope": "87Rb", "quadrupole_coupling_size_MHz": 25.7, "highest_NQR_line_MHz": 12.8}, "Am1": {"Vzz_1e21_V_per_m2": null}, "Am2": {"Vzz_1e21_V_per_m2": null}, "O1": {"Vzz_1e21_V_per_m2": 0.65, "asymmetry": 0.11, "isotope": "17O", "quadrupole_coupling_size_MHz": 0.402, "highest_NQR_line_MHz": 0.12}, "O2": {"Vzz_1e21_V_per_m2": 0.64, "asymmetry": 0.39, "isotope": "17O", "quadrupole_coupling_size_MHz": 0.397, "highest_NQR_line_MHz": 0.116}}}, "ground_state": {"method": "r²SCAN", "program": "dft", "energy_above_hull_meV_per_atom": 1, "magnetic_order": "ferromagnetic", "kind_of_order_is_decided_in_this_method": false}, "notes_on_the_results": {"notes": ["In 10²¹ V/m², Vzz comes out as +61.8 (asymmetry 0.13) at Am1 and +61.2 (asymmetry 0.04) at Am2. That isn't given as a value, since the f shell may be partly filled, and this calculation can't be relied on for which of its orbitals are filled.", "At O1 and O2, a coarser mesh of k-points may change the gradient by up to a quarter, or by 0.04 × 10²¹ V/m² where it is small.", "The remaining notes are on the crystal's structure and ground state.", "The ground state's moments on americium are the spins alone, without the orbital moments that spin–orbit coupling brings. The real moments on americium, and their order, may be quite different, or they may vanish.", "The magnetic order is undecided, since the lowest states are too close to rank with confidence.", "r²SCAN puts the filled 5f levels of americium too high and the empty ones too low, which can close a gap, and then makes its magnetic order unreliable. Such salts are usually insulators, so the real crystal may well have a gap.", "Spin–orbit coupling takes the ground state's density of states at the Fermi level from 0.34 to 0.26 per eV per atom."]}, "run_times": {"this_property": ["r²SCAN single point with electric field gradients, 2 runs (11 atoms, spin-polarised): 71 s (448 k-points) and 87 s (864 k-points) on 16 vCPUs (Intel Xeon)."]}}